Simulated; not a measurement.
{"formula": "La2Co3", "space_group": "P-3m1", "property": "magnetocrystalline anisotropy and orbital moments", "method": {"name": "r²SCAN with spin–orbit coupling, in the projected form, by second variation, summed by tetrahedra", "program": "dft", "known_error": "On 20 ferromagnetic metals in our tests, given their measured structures and orders, it had the measured easy direction for 16 and the anisotropy constant within a factor of two for 10, but another order can reverse its sign. r²SCAN has no unique form for spins that can tilt. On 60 random magnets with small cells, in the DFT code but with smearing, older PAW data and coarser k-meshes, the spin–orbit part in its multicollinear form, which we trust less, differed from the projected form's by a median of 21%, and had the other sign for 6. In the projected form, second variation came within 10% of self-consistent runs for 56 of the 58 of those that had both."}, "notes": ["The anisotropy field is 2K/M, the magnetic hardness is √(K/μ₀M²), and the bound on the energy product is for a coercivity as large as that field.", "The anisotropy is for 0 K, and includes the dipolar energy. We haven't tested the orbital moments against measurements.", "An element's sites are numbered as they come in the structure.", "The remaining notes are on the crystal's structure and ground state.", "r²SCAN puts the magnetic metals Cr, Fe and Co too low in energy beside many of their compounds, so one that has been made can seem unstable, most of all where that element is among its competing phases.", "r²SCAN+rVV10 can give a metal moments that are too large, or that the real one lacks, and can choose the wrong order."], "caution": "The crystal's structure or ground state is in some doubt; see the notes after the results.", "structure": {"cell": {"a": 4.066, "c": 7.943}, "sites": [["La", "2d", "1/3", "2/3", 0.3027], ["Co", "1a", 0, 0, 0], ["Co", "2d", "1/3", "2/3", 0.9601]], "relaxed_in": "r²SCAN+rVV10", "starting_structure": "a calculated one from the Alexandria database"}, "values": {"anisotropy_constant_MJ_per_m3": 0.13, "anisotropy_energy_meV_per_magnetic_atom": 0.032, "easy_axis": "c", "direction_is_clear_of_the_k_point_error": true, "anisotropy_field_T": 0.51, "magnetic_hardness_parameter": 0.63, "bound_on_the_energy_product_kJ_per_m3": 84, "spin_magnetisation_T": 0.65, "orbital_moments_μB": {"spins along c": {"La": -0.011, "Co1": 0.07, "Co2": 0.058}, "spins along a": {"La": -0.001, "Co1": 0.072, "Co2": 0.073}}}, "ground_state": {"method": "r²SCAN+rVV10", "program": "dft", "energy_above_hull_meV_per_atom": 37, "magnetic_order": "ferromagnetic"}, "notes_on_the_results": {"notes": ["Spin–orbit coupling is added to the collinear state by second variation. In r²SCAN the spin moments within atomic spheres are La 0.12, Co1 1.97, Co2 1.75 μB.", "The easy axis is c. Spins at right angles to it, along a, cost 0.0315 meV per magnetic atom more, so K = 0.133 MJ/m³, to within about 0.035 from the k-points and how they are summed.", "In meV per magnetic atom, the energy along a less that along c is made of +0.079 from spin–orbit coupling in second variation with smearing, +0.004 from removing the smearing and −0.051 from the dipolar fields between the atoms (without a sample's shape). Half the change in each element's spin–orbit energy is La −0.066, Co +0.152. That splits what two elements cause together equally between them, and would add up to the first part if second order were exact.", "Orbital moments are means over a site's atoms, projected on orthogonalised (Löwdin) atomic orbitals, in second variation, and positive where parallel to the atom's spin.", "The dipolar part is summed over the spin density of the run without spin–orbit coupling. It leaves out each atom's field on itself, taking an atom to be all the points that lie nearest to it. With touching spheres as the atoms, it would be −0.053 meV per magnetic atom, in place of −0.051.", "In its projected form, r²SCAN sees the spin density only along the direction that is being tested, so a tilt of the spins away from that direction has no exchange field.", "The finest k-mesh has 3,240 points. The directions' energies are summed on it by tetrahedra, which have no smearing but converge more slowly with the k-mesh. The density, the spin and orbital moments and the elements' shares have a Gaussian smearing of 0.1 eV. The PAW data and the cutoff, of 561 eV, are the defaults of the DFT code.", "The remaining notes are on the crystal's structure and ground state.", "The crystal's strongest bonds, judged by their lengths, formed layers before its relaxation, and now form a three-dimensional network.", "Another structure of this formula, a measured one (COD 1524411) in space group Cmce, lies 5 meV per atom below the crystal."]}, "run_times": {"this_property": ["r²SCAN single point (5 atoms, 405 k-points, spin-polarised): 47 s on 4 vCPUs (Intel Xeon).", "NumPy and SciPy, dipolar sum over the spin density: 5 s on 4 vCPUs (Intel Xeon).", "r²SCAN single point with force-theorem magnetic anisotropy, continued from the converged state (5 atoms, 405 k-points, 3,240-point k-mesh for the non-self-consistent bands, spin-polarised): 5.4 min on 4 vCPUs (Intel Xeon).", "Together these used 25 vCPU-minutes."]}}